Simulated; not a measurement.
{"property": "charge levels of a point defect", "host": "anatase TiO₂", "formula": "TiO2", "space_group": "I4_1/amd", "defect": "a vacancy of Ti", "symbol": "v_Ti", "method": "The defects' values and the gaps are calculated by DFT, and not measured. The main ones are the hybrid HSE06's, with r²SCAN's beside them where those were obtained. The program is the DFT code, a plane-wave PAW code, at 420 eV, with one mean-value k-point in each supercell. In every functional the cell is held at r²SCAN's lattice, and the host's sites and the distances between them are r²SCAN's. At each charge r²SCAN relaxed many starts in the small cell (sites, bonds made or broken, spins and random moves), and the best of those in the main cell. HSE06 then relaxed the best few at the charges that might be stable, with further starts where a carrier might settle on one atom. Charged cells have Kumagai and Oba's correction (Phys. Rev. B 89, 195205), by our own code, with the static permittivity. Band edges are the perfect crystal's in the same functional, a hybrid's from a coarse mesh plus r²SCAN's change to a fine one, and they aren't shifted to the measured gap. As a check of the size, r²SCAN's lowest structures were relaxed again in the large cell. There is no spin–orbit coupling, dispersion term or vibrational energy. Each run's spin is collinear and fixed. Open shells with no net spin were tried only on dangling bonds in a covalent crystal, or where some moments had turned over by themselves. Holes on separate anions were mostly tried only with parallel spins, so their net spin is undecided.", "known_error": "Against 60 measured levels of pairs, most of them in Si and none a deep one in an oxide, this method's HSE06 missed by 0.09 eV on average and by at most 0.42, so close levels or spins may be in the wrong order, and 14 of the 60 came out metastable or at or beyond a band's edge. Against 18 measured binding energies HSE06 missed by 0.21 eV on average and by at most 0.74, nearly always binding too strongly. Other functionals' values weren't checked against measurements. Levels in wide-gap oxides and nitrides are probably less sure, since they move with the share of exact exchange. The large cell moved about 95% of r²SCAN's levels and bindings by 0.09 eV or less, though it tends to move a layered host's further. Searching 61 defects again, with three times the random moves, found a lower state in HSE06 for 5 of them, by 0.2 to 0.5 eV, and at 7 of 183 stable charges.", "definitions": "Each charge has the lowest sites, shape and spin that were found for it, so a level may join states on unlike sites. Levels are thermodynamic. Stable charges, structures and unlabelled values are HSE06's. A level at or just beyond an edge is of a localised state, and may lie inside the real gap, above all where HSE06's is too narrow. Another functional's values are for the same charges, from its own valence band, and may lie outside its own gap. They're left out where no such state was obtained in it, or its lowest isn't counted. A state isn't counted if a carrier has over 30% of its weight spread on the far half of the atoms, so shallow, hydrogen-like levels are missing, and such a donor or acceptor shows as charged across the gap. Nor is one in which the host breaks down at an extreme charge, by joining its anions with more holes than the parts bring or by further atoms leaving their sites, though most that have a milder charge's shape do count, as do most pairs with v_O at +2. Such states weren't searched in full. A state's energy is its cell's less the perfect cell's, with its electrons exchanged at the valence band's top and no reservoir for its atoms. Its nearest atoms are in Å from its middle. An atom's moment is the spin in its share of the cell, which can be a neighbour's dangling bond's. A small v is a vacancy.", "notes_with_values_in_HSE06_unless_they_name_another_method": ["Some of these results are doubtful; see the notes after them."], "band_gap_eV": {"HSE06": 3.65, "r2SCAN": 2.53}, "stable_charges_in_HSE06": [0, -4], "charge_transition_levels": [{"transition": "(0/-4)", "above_valence_band_eV": {"HSE06": 1.85, "r2SCAN": 1.07, "r2SCAN_in_the_large_cell": 1.06}, "below_conduction_band_in_HSE06_eV": 1.8}], "levels_of_metastable_charges_between": [{"transition": "(0/-1)", "above_valence_band_eV": {"HSE06": 2.06, "r2SCAN": 1.36, "r2SCAN_in_the_large_cell": 1.32}, "below_conduction_band_in_HSE06_eV": 1.59}, {"transition": "(-1/-2)", "above_valence_band_eV": {"HSE06": 2.01, "r2SCAN": 1.21, "r2SCAN_in_the_large_cell": 1.24}, "below_conduction_band_in_HSE06_eV": 1.64}, {"transition": "(-2/-3)", "above_valence_band_eV": {"HSE06": 2.22, "r2SCAN": 1.27}, "below_conduction_band_in_HSE06_eV": 1.43}, {"transition": "(-3/-4)", "above_valence_band_eV": {"HSE06": 1.12, "r2SCAN": 0.42}, "below_conduction_band_in_HSE06_eV": 2.53}], "states": [{"method": "HSE06", "charge": 0, "stable_for_fermi_levels_eV": [0.0, 1.85], "net_spin_μB": 2, "structure": "One O lies between the sites, with 1 O at 1.18 Å. A 6-fold site of Ti is empty, 1.43 Å from the O. A 3-fold site of O is empty, 1.20 Å from the O. The two empty sites are 1.93 Å apart. Of the host's other atoms, these have drawn apart: Ti–O from 1.99 to 2.69 Å and O–Ti from 1.93 to 2.71 Å. Its largest moments, in μB, are 1.02 on O and 0.90 on O.", "energy_eV": {"HSE06": 2512.261}, "of_which_Kumagai_Oba_correction_eV": 0, "nearest_atoms": ["O -0.13 -0.58 -0.10", "O 0.84 -1.25 -0.18", "O -2.31 0.29 1.42", "O 0.92 2.20 -0.63", "O 2.98 0.24 0.33", "Ti -3.02 0.29 -0.22", "O 0.96 0.35 2.09", "Ti -0.75 0.31 2.50", "O 1.01 0.16 -2.43"], "next_state_found": {"method": "HSE06", "higher_by_eV": {"HSE06": 0.11}, "net_spin_μB": 2, "structure": "One O lies between the sites, with 1 O at 1.19 Å. A 6-fold site of Ti is empty, 1.44 Å from the O. A 3-fold site of O is empty, 1.22 Å from the O. The two empty sites are 1.93 Å apart. Of the host's other atoms, these have drawn apart: O–Ti from 1.99 to 2.66 Å and O–Ti from 1.93 to 2.75 Å. Its largest moments, in μB, are 1.02 on O and 0.89 on O."}}, {"method": "HSE06", "charge": -1, "stable_for_fermi_levels_eV": null, "net_spin_μB": 1, "structure": "One O lies between the sites, with 1 O at 1.30 Å and 1 Ti at 2.04 Å. A 6-fold site of Ti is empty, 1.33 Å from the O. A 3-fold site of O is empty, 1.25 Å from the O. The two empty sites are 1.93 Å apart. Its largest moments, in μB, are 0.56 on O and 0.43 on O.", "energy_eV": {"HSE06": 2514.318}, "of_which_Kumagai_Oba_correction_eV": 0.186}, {"method": "HSE06", "charge": -2, "stable_for_fermi_levels_eV": null, "net_spin_μB": 0, "structure": "One O lies 0.75 Å from a 3-fold site of O, with 1 O at 1.41 Å and 2 Ti at 2.00 to 2.02 Å. A 6-fold site of Ti is empty, 2.09 Å from the O. A 3-fold site of O is empty, 2.39 Å from the O. The two empty sites are 1.93 Å apart. Of the host's other atoms, these have drawn apart: Ti–O from 1.93 to 3.11 Å.", "energy_eV": {"HSE06": 2516.323}, "of_which_Kumagai_Oba_correction_eV": 0.419}, {"method": "HSE06", "charge": -3, "stable_for_fermi_levels_eV": null, "net_spin_μB": 1, "structure": "A 6-fold site of Ti is empty. Its largest moments, in μB, are 0.89 on O.", "energy_eV": {"HSE06": 2518.541}, "of_which_Kumagai_Oba_correction_eV": 0.776}, {"method": "HSE06", "charge": -4, "stable_for_fermi_levels_eV": [1.85, 3.65], "net_spin_μB": 0, "structure": "A 6-fold site of Ti is empty.", "energy_eV": {"HSE06": 2519.661}, "of_which_Kumagai_Oba_correction_eV": 1.116, "nearest_atoms": ["O -1.99 0.01 -0.48", "O -0.01 1.99 0.48", "O 0.00 -1.99 0.47", "O 1.99 0.00 -0.47", "O 0.00 0.00 -2.32", "O 0.00 0.00 2.32"]}], "search": {"charges_tried": [-6, -5, -4, -3, -2, -1, 0, 1], "r2SCAN_relaxations_in_the_small_cell": 466, "r2SCAN_relaxations_in_the_main_cell": 43, "HSE06_relaxations": 36}, "host_crystal": {"lattice": "relaxed in r²SCAN", "primitive_cell_Å": ["-3.7778 0.0000 0.0000", "0.0000 -3.7778 0.0000", "1.8889 1.8889 4.7916"], "atoms_Å": ["Ti 0.0000 -0.9445 1.1979", "Ti -1.8889 -0.9445 3.5937", "O 0.0000 -2.8334 0.7885", "O -1.8889 0.9445 4.0031", "O 0.0000 -0.9445 3.1843", "O -1.8889 -0.9445 1.6073"], "static_permittivity_in_r2SCAN_xx_yy_zz": [57.0, 57.0, 27.0], "supercells": {"small": {"atoms": 72, "nearest_image_Å": 9.6}, "main": {"atoms": 162, "nearest_image_Å": 12.8, "matrix": [[2, -1, 2], [1, -2, -2], [4, 1, 1]], "k_point": [0.23, -0.23, -0.208]}, "large": {"atoms": 324, "nearest_image_Å": 16.5}}}, "notes_on_the_results": {"notes_with_values_in_HSE06_unless_they_name_another_method": ["v_Ti(0) has more of the host's atoms off their sites than at -4, so its further carriers may be held by the rearranged host as much as by the defect.", "v_Ti(+1) has a state in which atoms of the host have joined or left their sites to take the further holes, which isn't counted. It would lie under the less positive charges for a Fermi level below 1.30 eV.", "In HSE06 the host traps a hole by itself, 0.51 eV from the band's edge, so a further one that a defect holds no more than 0.05 eV deeper isn't counted."]}, "run_times": ["search of many r²SCAN relaxations, four at a time, in the small cell, 8 runs (71 atoms): 590 to 2,792 s each on 16 vCPUs (AMD EPYC).", "r²SCAN relaxation, in the main cell, 44 runs: 55 to 625 s each on 8 vCPUs (AMD EPYC).", "HSE06 band edges, in the primitive cell (6 atoms): 9 s on 32 vCPUs (AMD EPYC).", "r²SCAN band edges, in the primitive cell, 2 runs (6 atoms): 6 to 23 s each on 32 vCPUs (AMD EPYC).", "HSE06 relaxation, in the main cell, 37 runs: 6 to 36 s each on one H100.", "r²SCAN relaxation, in the large cell, 5 runs: 5 to 17 s each on one H100."]}